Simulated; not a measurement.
{"formula": "Rb3KCu2Sb2", "space_group": "Pm", "property": "electric field gradients and quadrupole couplings", "method": {"name": "r²SCAN+rVV10", "program": "dft", "known_error": "In our tests on 74 crystals, 83 quadrupole couplings of various elements lay typically 10% from the measured ones, and within 25% four times in five, though small ones can be far off."}, "notes": ["The gradients are for atoms at rest. Vzz is the tensor's principal value of largest size. A coupling is the size of eQVzz/h, for the isotope's tabulated quadrupole moment Q (Stone, IAEA, INDC(NDS)-0833, 2021). A site's number counts its element's sites in the structure's order.", "Spin–orbit coupling is left out, which can move the gradients at and beside Sb. In our tests it moved some heavy elements' by next to nothing, and Bi's in Bi₂Se₃ by over half.", "The remaining notes are on the crystal's structure and ground state.", "The gap in r²SCAN+rVV10 is typically 20 to 30% too narrow, by our tests."], "caution": "Some of these results are doubtful; see the notes after them.", "values": {"sites": {"Rb1": {"Vzz_1e21_V_per_m2": -2.71, "asymmetry": 0.13, "isotope": "87Rb", "quadrupole_coupling_size_MHz": 8.75, "highest_NQR_line_MHz": 4.39}, "Rb2": {"Vzz_1e21_V_per_m2": 1.22, "asymmetry": 0.94, "isotope": "87Rb", "quadrupole_coupling_size_MHz": 3.94, "highest_NQR_line_MHz": 2.25}, "Rb3": {"Vzz_1e21_V_per_m2": -2.67, "asymmetry": 0.03, "isotope": "87Rb", "quadrupole_coupling_size_MHz": 8.62, "highest_NQR_line_MHz": 4.31}, "K": {"Vzz_1e21_V_per_m2": 0.38, "asymmetry": 0.29, "isotope": "39K", "quadrupole_coupling_size_MHz": 0.553, "highest_NQR_line_MHz": 0.281}, "Cu": {"Vzz_1e21_V_per_m2": -8.37, "asymmetry": 0.1, "Vzz_axis": "towards a neighbouring Sb", "isotope": "63Cu", "quadrupole_coupling_size_MHz": 44.5, "highest_NQR_line_MHz": 22.3}, "Sb1": {"Vzz_1e21_V_per_m2": -2.82, "asymmetry": 0.1, "isotope": "121Sb", "quadrupole_coupling_size_MHz": 37.1, "highest_NQR_line_MHz": 11.1}, "Sb2": {"Vzz_1e21_V_per_m2": 2.12, "asymmetry": 0.06, "isotope": "121Sb", "quadrupole_coupling_size_MHz": 27.8, "highest_NQR_line_MHz": 8.33}}}, "structure": {"cell": {"a": 6.459, "b": 6.411, "c": 6.972, "beta": 108.09}, "sites": [["Rb", "1a", 0, 0, 0], ["Rb", "1a", 0.3469, 0, 0.6776], ["Rb", "1b", 0.0503, 0.5, 0.3326], ["K", "1b", 0.7116, 0.5, 0.6551], ["Cu", "2c", 0.5239, 0.246, 0.1709], ["Sb", "1a", 0.7591, 0, 0.4209], ["Sb", "1b", 0.3034, 0.5, 0.9189]], "relaxed_in": "r²SCAN+rVV10", "starting_structure": "a calculated one from the Open Quantum Materials Database"}, "ground_state": {"method": "r²SCAN+rVV10", "program": "dft", "energy_above_hull_meV_per_atom": 43, "magnetic_order": "none"}, "notes_on_the_results": {"notes": ["Among the atoms of Cu, Vzz lies along 2 different directions.", "By Löwdin's projections, Cu's d orbitals hold 9.85 electrons, and dxy + dx²−y² − (dxz + dyz)/2 − dz² is +0.10, with z along the axis of Vzz. These counts move charge from anions to cations, so they compare only between sites with like neighbours, and to about 0.03 electron. A positive imbalance makes Vzz more positive, but uneven p orbitals, which aren't counted, often outweigh it.", "Where the asymmetry is near 1, Vzz's sign and axis say little."]}, "run_times": {"this_property": ["r²SCAN+rVV10 single point with electric field gradients (8 atoms, 150 k-points): 57 s on 4 vCPUs (Intel Xeon).", "r²SCAN+rVV10 single point (8 atoms, 150 k-points): 73 s on 4 vCPUs (Intel Xeon).", "Together these used 8.7 vCPU-minutes."]}}